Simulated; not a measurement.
{"formula": "LaAg2BiS4", "space_group": "P2/m", "property": "spin–orbit splittings at the band edges", "method": {"name": "r²SCAN with spin–orbit coupling", "program": "dft", "known_error": "In our tests on 11 semiconductors with no atom heavier than tellurium, r²SCAN's split-off energies were typically 5% under the measured ones (in Carrier and Wei, arXiv:cond-mat/0403409), while its gaps are usually too narrow, and its spin splittings have had only one test against measurement (Sakano et al., arXiv:1205.3005)."}, "notes": ["The bands, and so the gap, were made self-consistent with spin–orbit coupling, with no atom moved.", "The crystal has an inversion, which with time reversal keeps every level twofold, so no band's spins are split.", "Coordinates of k are in the reciprocal axes of the conventional cell.", "The remaining notes are on the crystal's structure and ground state.", "r²SCAN puts Cu's and Ag's filled d levels too high, so such a compound's gap is typically 0.6 to 1.1 eV too narrow, and can close.", "With spin–orbit coupling a gap in r²SCAN is usually too narrow, so it needn't be nearer the real one than the gap without."], "values": {"r²SCAN_gap_without_the_coupling_eV": 0.95, "r²SCAN_gap_with_the_coupling_eV": 0.74, "valence_top_at": "zone-boundary point k = (0, 0.5, 0)", "conduction_bottom_at": "zone-boundary point k = (0.5, 0, 0)", "valence_spin_splitting_meV": 0, "valence_spin_splitting_coefficient_α_eV_Å": 0, "conduction_spin_splitting_meV": 0, "conduction_spin_splitting_coefficient_α_eV_Å": 0}, "structure": {"cell": {"a": 6.639, "b": 4.141, "c": 7.183, "beta": 112.1}, "sites": [["Ag", "1a", 0, 0, 0], ["Ag", "1f", 0, 0.5, 0.5], ["La", "1e", 0.5, 0.5, 0], ["Bi", "1g", 0.5, 0, 0.5], ["S", "2m", 0.2467, 0, 0.7399], ["S", "2n", 0.2418, 0.5, 0.2483]], "relaxed_in": "r²SCAN", "starting_structure": "a calculated one from the Alexandria database"}, "ground_state": {"method": "r²SCAN", "program": "dft", "energy_above_hull_meV_per_atom": 59, "magnetic_order": "none"}, "notes_on_the_results": {"notes": ["Without the coupling, neither edge is a threefold level that lies clear of the other bands, so no split-off energy is given."]}, "run_times": {"this_property": ["r²SCAN+SOC single point with band energies (8 atoms, 54 k-points, with a search for the band edges over many further k-points): 7 s on 16 vCPUs (AMD EPYC)."]}}